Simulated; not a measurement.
{"formula": "YInTeO6", "space_group": "P-31c", "property": "effective masses", "method": {"name": "r²SCAN without spin–orbit coupling or phonons, as the bare bands' conductivity masses, averaged over each edge's carriers at 300 K", "program": "The DFT code and BoltzTraP2 26.3.1", "known_error": "We have no test on bands as narrow as its holes', whose masses depend strongly on the functional, and whose real carriers often hop as small polarons, while in our tests the electrons' masses of 12 semiconductors were 8% off HSE06's."}, "notes": ["A carrier's mass is the harmonic mean over directions.", "The distance to the next band is the least at one k-point, among the states within 0.1 eV of the edge.", "Coordinates of k are in the reciprocal axes of the conventional cell.", "The remaining notes are on the crystal's structure and ground state.", "The gap in r²SCAN is typically 20 to 30% too narrow, by our tests."], "values": {"electron_mass_mₑ": 0.43, "electron_masses_by_direction_mₑ": {"in the ab plane": 0.41, "along c": 0.48}, "electron_density_of_states_mass_mₑ": 0.42, "effective_density_of_conduction_states_at_300_K_per_cm3": 6.8e+18, "conduction_bottom_at": "Γ", "distance_to_the_next_conduction_band_eV": 1.15, "hole_mass_mₑ": 7.6, "hole_masses_by_direction_mₑ": {"in the ab plane": 9.9, "along c": 5.3}, "hole_density_of_states_mass_mₑ": 14, "effective_density_of_valence_states_at_300_K_per_cm3": 1.3e+21, "valence_top_at": "near k = (0.35, 0.31, 0.42)", "distance_to_the_next_valence_band_eV": 0.0}, "structure": {"cell": {"a": 5.349, "c": 9.566}, "sites": [["Y", "2b", 0, 0, 0], ["In", "2c", "1/3", "2/3", 0.25], ["Te", "2d", "2/3", "1/3", 0.25], ["O", "12i", 0.0329, 0.3704, 0.6363]], "relaxed_in": "r²SCAN", "starting_structure": "a calculated one from the Alexandria database"}, "ground_state": {"method": "r²SCAN", "program": "dft", "energy_above_hull_meV_per_atom": 34, "magnetic_order": "none"}, "run_times": {"this_property": ["r²SCAN single point with band energies, 2 runs (18 atoms, 48 k-points): 6 s (bands at 1 k-point) and 15 s (bands at 40 k-points) on 4 vCPUs (AMD EPYC).", "r²SCAN single point with band energies, 4 runs (18 atoms, 48 k-points): from 11 s (bands at 93 k-points) to 22 s (bands at 320 k-points) on 16 vCPUs, summing to 68 s.", "BoltzTraP2, band interpolation and Boltzmann transport (18 atoms, 8 bands, 301 irreducible k-points): 7 s on 4 vCPUs (AMD EPYC).", "Together these used 20 vCPU-minutes."]}}